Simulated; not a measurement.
{"formula": "MgO", "space_group": "Fm-3m", "property": "relaxed structure and ground state", "method": {"name": "PBE0", "program": "dft", "in_general": "The crystal is relaxed with density functional theory in a plane-wave PAW code, using PBE0, a hybrid functional with a quarter of exact exchange, with spin. DFT starts from a learned potential's guess (PET-MAD or PET-OMat) where that lies near the starting structure, and from the starting structure too where the guess goes far. A few collinear magnetic orders are tried wherever a moment survives, and the relaxation keeps the starting symmetry unless such an order lowers it. All this is at 0 K, for perfectly ordered crystals, without zero-point energy, spin–orbit coupling, a Hubbard U or long-range dispersion forces. Here r²SCAN relaxes each crystal first and searches its magnetic orders. PBE0 then relaxes it again on a coarser k-mesh, and its energy is corrected to the usual mesh by the change that r²SCAN shows between the two. In HSE06, where we tested it, that leaves an error of about 2 meV per atom in an insulator, and up to 20 in a metal. Where both functionals give a crystal no moments and a gap of over 0.15 eV, and r²SCAN shows that the coarser mesh displaces its structure, that is corrected in the same way."}, "structure": {"cell": {"a": 4.202}, "sites": [["Mg", "4a", 0, 0, 0], ["O", "4b", 0.5, 0.5, 0.5]], "relaxed_in": "PBE0", "starting_structure": "a measured one from the Crystallography Open Database", "before_relaxation": {"space_group": "Fm-3m", "cell": {"a": 4.212}, "sites": [["Mg", "4a", 0, 0, 0], ["O", "4b", 0.5, 0.5, 0.5]]}}, "values": {"volume_Å3_per_atom": 9.28, "density_g_per_cm3": 3.61, "formation_energy_eV_per_atom": -2.815, "band_gap_eV": 7.3, "least_direct_gap_eV": 7.3, "magnetic_order": "none"}, "measured": ["Measured at 298 K: a = 4.212 Å (Fiquet et al., Physics and Chemistry of Minerals, 1999; COD 9006768). The relaxed volume is 0.7% smaller."], "notes_on_the_results": {"notes": ["Relaxed MgO: space group Fm-3m, 2 atoms in the primitive cell, 9.28 Å³ per atom, 3.61 g/cm³", "Neighbours: Mg has 6 O at 2.10 Å [MgO₆ octahedron]. O has 6 Mg at 2.10 Å. The shortest Mg–Mg distance is 2.97 Å.", "Formation energy: −2.815 eV per atom, from hcp Mg (space group P6_3/mmc) and O₂ molecules.", "Magnetism: no moments.", "r²SCAN had relaxed the crystal to 9.29 Å³ per atom.", "Band gap (PBE0): 7.30 eV, direct, at Γ. On this structure r²SCAN's gap is 5.70 eV, and direct."]}, "run_times": {"this_calculation": ["r²SCAN single point, 4 runs (2 atoms): from 1 s (8×8×8 k-mesh, spin-polarised) to 3 s (2,000 k-points) on 4 vCPUs (Intel Xeon), summing to 6 s.", "r²SCAN relaxation (2 atoms, 8×8×8 k-mesh, 4 steps): 2 s on 4 vCPUs (Intel Xeon).", "PBE0 relaxation (2 atoms, 6×6×6 k-mesh, 4 steps): 4 s on 16 vCPUs (Intel Xeon).", "r²SCAN single point with band energies, 2 runs (2 atoms, 8×8×8 k-mesh): 1 s (bands at 108 k-points) and 1 s (bands at 2 k-points) on 4 vCPUs (Intel Xeon).", "PBE0 single point (2 atoms, 7×7×7 k-mesh): 1 s on 16 vCPUs (Intel Xeon).", "Together these used 2.0 vCPU-minutes."]}}